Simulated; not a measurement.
{"formula": "ScRhGa5", "space_group": "P4/mmm", "property": "relaxed structure and formation energy", "method": {"name": "r²SCAN", "program": "dft", "known_error": "On alloys and other crystals with few anions or none in our tests, it missed measured formation enthalpies by 0.05 eV per atom and volumes by 1.5% on average. Its competing phases and elements may have used one too. Put on one zero, their energies agreed within 0.13 meV per atom in nine of ten, but about one magnetic run in fifty ended in another state."}, "notes": ["A learned potential took the relaxation's first steps, and DFT finished it. No distortion of lower symmetry was looked for, except any that an order of spins or orbitals brings, so the crystal may be unstable against one.", "The hull is built from a list of measured and predicted phases of these elements, in the same method. Most of those were relaxed by a learned potential and then loosely by DFT, which in a few left the potential's cell as it was.", "In our tests the cohesive energies of 22 transition metals missed by 0.4 eV per atom on average, and a compound carries its elements' errors in proportion.", "The states at the Fermi level are averaged over about 0.1 eV.", "A label such as Ga1 counts that element's sites, in the structure's order.", "The formation energy is relative to hcp Sc (ferromagnetic in r²SCAN, unlike the real metal; the moments lower that metal by about 40 meV per Sc atom), fcc Rh and α-Ga.", "Our list of phases has no other structure of this formula, so none was compared."], "structure": {"cell": {"a": 4.205, "c": 6.647}, "sites": [["Sc", "1a", 0, 0, 0], ["Rh", "1b", 0, 0, 0.5], ["Ga", "1c", 0.5, 0.5, 0], ["Ga", "4i", 0, 0.5, 0.2944]], "relaxed_in": "r²SCAN", "before_relaxation": {"source": "a calculated one from the Open Quantum Materials Database", "space_group": "P4/mmm", "cell": {"a": 4.252, "c": 6.677}, "sites": [["Sc", "1a", 0, 0, 0], ["Rh", "1b", 0, 0, 0.5], ["Ga", "1c", 0.5, 0.5, 0], ["Ga", "4i", 0, 0.5, 0.2929]]}}, "values": {"formation_energy_eV_per_atom": -0.584, "energy_above_hull_meV_per_atom": 0, "cohesive_energy_eV_per_atom": 3.96, "band_gap_eV": 0.0, "states_at_fermi_level_per_eV_per_atom": 0.26, "unenhanced_sommerfeld_coefficient_mJ_per_K2_per_mol_of_atoms": 0.62, "density_g_per_cm3": 7.01, "volume_Å3_per_atom": 16.79, "magnetic_order": "none", "dimensions_of_bonding": 3, "is_polar": false, "nearest_neighbours_Å": {"Rh–Ga": 2.51, "Ga–Ga": 2.73, "Sc–Ga": 2.87}, "neighbours": {"Sc": "12 Ga (8 at 2.87 and 4 at 2.97 Å) and 2 Rh at 3.32 Å", "Rh": "8 Ga at 2.51 Å and 2 Sc at 3.32 Å", "Ga1": "8 Ga at 2.87 Å and 4 Sc at 2.97 Å [cuboctahedron]", "Ga2": "2 Rh at 2.51 Å, 7 Ga (1 at 2.73, 2 at 2.87 and 4 at 2.97 Å) and 2 Sc at 2.87 Å"}, "lowest_mixture_of_other_formulas": [{"formula": "Sc2RhGa8", "space_group": "P4/mmm", "share_of_atoms": 0.517, "formation_energy_eV_per_atom": -0.559, "structure_is_from": "Alexandria"}, {"formula": "Sc2Rh3Ga9", "space_group": "C2/c", "share_of_atoms": 0.342, "formation_energy_eV_per_atom": -0.7, "structure_is_from": "Alexandria"}, {"formula": "Rh4Ga21", "space_group": "Cmce", "share_of_atoms": 0.141, "formation_energy_eV_per_atom": -0.308, "structure_is_from": "the Materials Project"}], "energy_above_that_mixture_meV_per_atom": -13}, "notes_on_the_results": {"notes": ["The relaxed crystal is itself among the listed phases, one built by analogy with a form of ScCoGa₅.", "No lower state came from starting with parallel or opposed spins."]}, "run_times": {"relaxation_and_ground_state": ["The learned potential PET-MAD, first guess at the structure, which DFT may not use (7 atoms): 13 s on 4 vCPUs (Intel Xeon).", "r²SCAN single point, 10 runs: from 7 s (7 atoms, 72 k-points, spin-polarised) to 19 s (14 atoms, 144 k-points, spin-polarised, light settings) on 4 vCPUs (AMD EPYC), summing to 1.9 min.", "r²SCAN relaxation (7 atoms, 384 k-points, 5 steps): 21 s on 4 vCPUs (AMD EPYC).", "r²SCAN relaxation (7 atoms, 720 k-points, 4 steps): 8 s on 16 vCPUs (AMD EPYC).", "r²SCAN single point with band energies (7 atoms, 384 k-points, bands at 186 k-points): 11 s on 4 vCPUs (AMD EPYC).", "Together these used 13 vCPU-minutes."]}}